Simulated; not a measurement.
{"formula": "RbMnF4·H2O", "space_group": "C2/c", "property": "electric field gradients and quadrupole couplings", "method": {"name": "r²SCAN+U (U = 1.7 eV on Mn)", "program": "dft", "known_error": "In our tests on 74 crystals, none a known magnet or with a U, 83 quadrupole couplings lay typically 10% from the measured ones, but small ones can be far off, and in four salts with nearly degenerate d orbitals Fe's Mössbauer splittings were mostly 1.6 to 3 times too large."}, "notes": ["The gradients are for atoms at rest. Vzz is the tensor's principal value of largest size. A coupling is the size of eQVzz/h, for the isotope's tabulated quadrupole moment Q (Stone, IAEA, INDC(NDS)-0833, 2021). A site's number counts its element's sites in the structure's order.", "The gradients are those of the magnetic state, whose order, uneven filling of the orbitals or slight distortion can give a site a gradient or an asymmetry that the structure's symmetry forbids. Where it makes a site's atoms differ, the largest is given. An NQR line leaves out the hyperfine field of that order, which would split it.", "Our tests had no ²H. Where water or a CH₃, NH₃ or NH₄ group turns, a measured coupling is an average, and can be far smaller.", "The remaining notes are on the crystal's structure and ground state.", "In our tests on five chlorides and bromides, the gap in r²SCAN with a U was up to 1.5 eV too narrow. We have tested no fluoride, whose gap may be several eV too narrow.", "r²SCAN+U can choose the wrong magnetic order, or give one to a crystal that really has none."], "caution": "The crystal's structure or ground state is in some doubt; see the notes after the results.", "values": {"sites": {"Rb": {"Vzz_1e21_V_per_m2": 3.49, "asymmetry": 0.69, "isotope": "87Rb", "quadrupole_coupling_size_MHz": 11.3, "highest_NQR_line_MHz": 6.08}, "Mn1": {"Vzz_1e21_V_per_m2": 4.6, "asymmetry": 0.7, "Vzz_axis": "towards a neighbouring F", "isotope": "55Mn", "quadrupole_coupling_size_MHz": 36.7, "highest_NQR_line_MHz": 10.2}, "Mn2": {"Vzz_1e21_V_per_m2": -3.86, "asymmetry": 0.15, "Vzz_axis": "at 88° to its shortest bond (to F)", "isotope": "55Mn", "quadrupole_coupling_size_MHz": 30.8, "highest_NQR_line_MHz": 9.2}, "O": {"Vzz_1e21_V_per_m2": -13.2, "asymmetry": 0.76, "isotope": "17O", "quadrupole_coupling_size_MHz": 8.18, "highest_NQR_line_MHz": 2.25}, "H1": {"Vzz_1e21_V_per_m2": 3.6, "asymmetry": 0.1, "isotope": "2H", "quadrupole_coupling_size_MHz": 0.249, "highest_NQR_line_MHz": 0.193}, "H2": {"Vzz_1e21_V_per_m2": 3.69, "asymmetry": 0.11, "isotope": "2H", "quadrupole_coupling_size_MHz": 0.255, "highest_NQR_line_MHz": 0.198}, "F1": {"Vzz_1e21_V_per_m2": 9.99, "asymmetry": 0.14}, "F2": {"Vzz_1e21_V_per_m2": 9.15, "asymmetry": 0.18}, "F3": {"Vzz_1e21_V_per_m2": 8.47, "asymmetry": 0.36}, "F4": {"Vzz_1e21_V_per_m2": 10.9, "asymmetry": 0.0}}}, "structure": {"cell": {"a": 13.771, "b": 6.502, "c": 10.484, "beta": 103.27}, "sites": [["Rb", "8f", 0.0787, 0.2409, 0.4355], ["Mn", "4c", 0.25, 0.25, 0], ["Mn", "4e", 0, 0.7459, 0.25], ["O", "8f", 0.2365, 0.3232, 0.198], ["H", "8f", 0.1819, 0.4174, 0.2008], ["H", "8f", 0.2039, 0.1127, 0.7486], ["F", "8f", 0.0701, 0.4578, 0.6853], ["F", "8f", 0.073, 0.0518, 0.6899], ["F", "8f", 0.1046, 0.2457, 0.9383], ["F", "8f", 0.2503, 0.0216, 0.5381]], "relaxed_in": "r²SCAN+U (U = 1.7 eV on Mn)", "starting_structure": "a calculated one from the Materials Project"}, "ground_state": {"method": "r²SCAN+U", "program": "dft", "energy_above_hull_meV_per_atom": 0, "magnetic_order": "ferrimagnetic"}, "notes_on_the_results": {"notes": ["By Löwdin's projections, Mn1's d orbitals hold 4.88 electrons, and dxy + dx²−y² − (dxz + dyz)/2 − dz² is +0.47, with z along the axis of Vzz; Mn2's d orbitals hold 4.88 electrons, and dxy + dx²−y² − (dxz + dyz)/2 − dz² is −0.50, with z along the axis of Vzz. These counts move charge from anions to cations, so they compare only between sites with like neighbours, and to about 0.03 electron. A positive imbalance makes Vzz more positive, but uneven p orbitals, which aren't counted, often outweigh it.", "The remaining notes are on the crystal's structure and ground state.", "Its opposed Mn moments are equal, as in an antiferromagnet, and it counts as ferrimagnetic only because no symmetry relates their sites.", "The electrons with a U may settle in several states, and this is the lowest that a search found in this cell."]}, "run_times": {"this_property": ["r²SCAN+U single point with electric field gradients (36 atoms, 108 k-points, spin-polarised): 62 s on 16 vCPUs (AMD EPYC).", "r²SCAN+U single point (36 atoms, 108 k-points, spin-polarised): 73 s on 16 vCPUs (AMD EPYC).", "Together these used 36 vCPU-minutes."]}}